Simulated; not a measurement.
{"formula": "Mo3Te2S4", "space_group": "P3m1", "property": "Bader charges", "method": {"name": "r²SCAN+rVV10, with Bader's analysis of the density", "program": "our DFT code", "known_error": "In our tests on over 100 crystals, our DFT code's and VASP's mean charges of an element differed by 0.01 e in the median, and by about 0.3 e at most, in perchlorates, where our DFT code's match a calculation with all the electrons."}, "notes": ["Sites are numbered by element in the order of the structure's list, and are given only where an element's atoms differ by 0.05 e or more.", "A Bader charge is not an oxidation state: in a salt it's usually smaller, and in an alloy it also counts how the atoms share the space.", "Our own script averages the atoms' charges, and gives any maximum of the density on a bond between two like atoms of a non-metal or metalloid to those atoms.", "Electrons between the atoms, as in an electride, count as an atom's unless the density has a maximum there.", "The values leave out spin–orbit coupling."], "caution": "The crystal's structure or ground state is in some doubt; see the notes after the results.", "structure": {"cell": {"a": 3.283, "c": 20.191}, "sites": [["Mo", "1a", 0, 0, 0], ["Mo", "1a", 0, 0, 0.3635], ["Mo", "1b", "1/3", "2/3", 0.667], ["Te", "1b", "1/3", "2/3", 0.0941], ["Te", "1b", "1/3", "2/3", 0.9058], ["S", "1a", 0, 0, 0.5917], ["S", "1a", 0, 0, 0.7424], ["S", "1b", "1/3", "2/3", 0.2881], ["S", "1b", "1/3", "2/3", 0.4388]], "relaxed_in": "r²SCAN+rVV10", "starting_structure": "a calculated one from the Alexandria database"}, "values": {"mean_charges_e": {"Mo": 1.09, "Te": -0.26, "S": -0.69}, "charges_of_unlike_sites_e": {"Mo1": 0.58, "Mo2": 1.35, "Mo3": 1.35}, "mean_basin_volumes_Å3": {"Mo": 13.7, "Te": 28.3, "S": 22.7}}, "ground_state": {"method": "r²SCAN+rVV10", "program": "our DFT code", "energy_above_hull_meV_per_atom": 84, "magnetic_order": "none"}, "notes_on_the_results": {"notes": ["The remaining notes are on the crystal's structure and ground state.", "The ground state's bands, in r²SCAN+rVV10, touch or overlap only slightly, and that functional can close a real gap."]}, "run_times": {"this_property": ["Our DFT code, r²SCAN+rVV10 single point with Bader charges (9 atoms, 450 k-points): 52 s on 4 vCPUs (AMD EPYC)."]}}